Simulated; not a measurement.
{"reaction": "[Ru(C₂H₄NO₂)₂(H₂O)₂]⁺ ⇌ [Ru(C₂H₄NO₂)₂(OH)(H₂O)] + H⁺", "what": "Loss of a proton from Ru(III) with 2 × glycinate, at a net charge of +1", "ligand": {"name": "glycinate", "as_a_neutral_molecule": "C₂H₅NO₂", "SMILES_without_its_movable_protons,_and_with_its_donors_numbered": "[NH2:1]CC([O-:2])=[O:3]"}, "about": "An equilibrium in water at 25 °C and infinite dilution, of the sort that decides what wet etches, cleans and polishes dissolve and keep in solution. A complex here has one central atom, and is given in its lowest form found, with whatever number of bound waters that has. Ions and ligands are crossed to fill series, so many of these species would really precipitate, polymerise or react further, or form too slowly to be seen, and none of that is considered.", "series": ["Loss of a proton from M(III) with 2 × glycinate, at a net charge of +1", "Loss of a proton from Ru(III) with 2 × L, at a net charge of +1", "Loss of a proton from Ru(III) with n × glycinate, at a net charge of +3 − n", "Loss of a proton from Ru(III) with 2 × glycinate, at a net charge of q"], "method": {"solvent": "There are two models of the water, both inside a continuum. The fuller one gives each solute 12 explicit outer waters, beyond any that are bound to its centre. The other has no outer waters. The continuum has no hydrogen bonds, and hydrates small or highly charged ions too weakly, so without outer waters a reaction that neutralises charge is often too favourable by many powers of ten.", "structures": "The learned potential OrbMol-v2, with a cheap continuum and corrections from DFT, searched the number of bound waters, the donors, the protons' places, the shape and the conformation. The lowest forms were then relaxed in B3LYP-D4 by PySCF, in C-PCM water with SMD's radii, with def2-SVP on H to F, def2-TZVP on heavier atoms (less the main groups' f functions), and diffuse functions on N, chalcogens and halogens. They were ranked by their free energy in ωB97M-V, the main method, less 8 kJ/mol for each bound water, which is our estimate of its gain from outer waters. The lowest was given outer waters, as were any close second and any likely form with one or two more bound waters, which may last only among outer ones. The lowest of those was then taken, by that method and the potential's vibrations, or by DFT's own where those were in doubt. It's used in every method. The model with no outer waters uses the form from which that cluster was begun, which needn't be its own lowest. Except under its clusters, a species is described below as it is with no outer waters.", "outer_waters": "The learned potential searched about 250 arrangements of the outer waters on that form, and B3LYP-D4 relaxed the whole of the likeliest cluster in which the solute keeps its protons and ligands. Its vibrations are from one-sided differences of DFT's forces, less the potential's estimate of their anharmonic error. A solute X has the chemical potential of X(H₂O)₁₂, less that of (H₂O)₁₂ at a twelfth of the liquid's concentration. One minimum so stands for the liquid's many arrangements. Bound waters may come off as it relaxes, which leaves more than 12 outer ones, and those further ones are subtracted at water's own chemical potential. The solute's conformation isn't searched again among the waters, so it may keep an inner hydrogen bond that they would really open. A free ligand, or an ion with only water's ligands, usually has the mean of two or three independent searches. Any CCSD(T) value with outer waters is ωB97M-V's, plus what CCSD(T) changes in the reaction without them, in which each proton is for this counted as H₃O⁺ less H₂O. There is none if a species has another form among the waters.", "free_energies": "All methods share the terms for nuclear motion: a rigid rotor with B3LYP-D4's unscaled harmonic vibrations, from differences of its forces, with Grimme's free-rotor entropy for modes under about 100 cm⁻¹. Small imaginary wavenumbers, which waters' nearly free turns often give, count as real. The terms include the spin's multiplicity and the symmetry number, which for a complex and its clusters is that of its donors on the nearest ideal polyhedron, halved if it's chiral and its ligand isn't. A linear complex has the whole molecule's, if that is larger. Other forms, conformers and orbital degeneracy aren't counted. Solutes are at 1 mol/L, and water is the pure liquid.", "energies": "Final energies are single points by PySCF, in the def2-TZVPD basis with density fitting, in SMD's continuum of water at 25 °C, with SMD18's radii for Br and I and at least 2 Å for each metal. Elements past Kr have def2's scalar-relativistic core potentials, and there is no other relativity, no spin–orbit coupling and no counterpoise correction. The second continuum is C-PCM, with 1.2 times the van der Waals radii (1.32 Å for H, and at least 2.4 Å for metals) and no surface tensions. The values in a vacuum are on the same structures. There most ions with two or more negative charges don't bind their last electrons, which only the basis holds in. Open shells are unrestricted. Several fillings of the centre's open shell were tried where its levels lie close.", "water": "With outer waters, a water molecule's chemical potential is the step from (H₂O)₁₂ to (H₂O)₁₃, by the means of about 16 searches of each. Without them, it's that of one molecule in the continuum, at 55.34 mol/L.", "protons": "With outer waters, the proton's chemical potential is calculated, as the step from (H₂O)₁₂ to H⁺(H₂O)₁₂. Without them it isn't calculated: its hydration free energy is −1112.5 kJ/mol, which Tissandier and colleagues derived from measurements (as given by Kelly, Cramer and Truhlar, J. Phys. Chem. B 111, 408).", "properties": "Charges, spins and Wiberg's bond orders are of ωB97M-V's orbitals in SMD, in intrinsic atomic orbitals that are built on the free atoms' Hartree–Fock orbitals. The frontier levels are that calculation's too, where the lowest empty one is often a diffuse state, and the dipole is about the centre of mass.", "tests": "Of 464 species that were searched again with twice the starts, 13 came out over 14 kJ/mol lower with outer waters, which is 2.5 powers of ten in a constant, and 13 as much higher. The largest fall was 25 kJ/mol. Of 925 searches of outer waters on ions that had several, 1 ended over 25 kJ/mol above their middle one, or the lower of two. Such a stray is left out, but wouldn't be noticed in a complex with a ligand, which nearly always has only one. In 189 reactions with no outer waters, ωB97M-V/def2-QZVPPD was 2.9 kJ/mol from the main method on average (4.2% of their free energies' mean size). In 189 reactions with no outer waters, ωB97M-V by Psi4 was 0.9 kJ/mol from the main method on average (1.3% of their free energies' mean size).", "runs": "The runs below include those on rival forms, whose warnings needn't apply to the forms that are used."}, "results": [{"model": "with 12 outer waters", "equation": "[Ru(C₂H₄NO₂)₂(H₂O)₂]⁺ ⇌ [Ru(C₂H₄NO₂)₂(OH)(H₂O)] + H⁺", "known_error": "Against 183 pKa values of complexes and oxoacids that were measured, or follow from measured constants, ωB97M-V's values with 12 outer waters were 1.6 powers of ten off on average (26% of their mean size), with a mean error of −0.3. The other methods' average misses were: PBE0-D3(BJ) 2.2, r²SCAN-D4 2.6, CCSD(T) 2.1 (on 81). Between like-charged cases that differ only in the ion or the ligand, the 1548 changes were off by 55% of their measured mean size, and 90% of the 1221 of a power of ten or more had the right sign. Within one oxidation state, the 563 changes were off by 80% of their measured mean size, and 85% of the 362 of a power of ten or more had the right sign. The check of ωB97M-V, whose marks were 2 powers of ten, 50% and 85%, was missed. For the 50 with this case's charges, the mean error was −0.1, with a standard deviation of 2.5. For the 3 with this ion, the mean error was −2.0. Too few have this ligand to give an error for those.", "scatter": "Independent searches of one solute's outer waters scatter by about 6 kJ/mol, which here is a standard deviation of about 1.4 in the value.", "pKa": {"ωB97M-V": 4.7, "PBE0-D3(BJ)": 4.5, "r²SCAN-D4": 3.1}, "agreement": "The 3 methods agree in sign, and span 1.6, or 34% of ωB97M-V's value. They share the structures and the model of the water, whose errors aren't in that spread."}, {"model": "with no outer waters", "equation": "[Ru(C₂H₄NO₂)₂(H₂O)₂]⁺ ⇌ [Ru(C₂H₄NO₂)₂(OH)(H₂O)] + H⁺", "known_error": "Against 184 pKa values of complexes and oxoacids that were measured, or follow from measured constants, ωB97M-V's values with no outer waters were 3.7 powers of ten off on average (61% of their mean size), with a mean error of −1.6. The other methods' average misses were: PBE0-D3(BJ) 3.7, r²SCAN-D4 3.6, LC-ωPBE-D3(BJ) 3.8, CCSD(T) 4.3 (on 98). Between like-charged cases that differ only in the ion or the ligand, the 1583 changes were off by 91% of their measured mean size, and 87% of the 1256 of a power of ten or more had the right sign. Within one oxidation state, the 564 changes were off by 118% of their measured mean size, and 85% of the 363 of a power of ten or more had the right sign. The check of ωB97M-V, whose marks were 2 powers of ten, 50% and 85%, was missed. For the 50 with this case's charges, the mean error was −2.6, with a standard deviation of 3.1. For the 3 with this ion, the mean error was −3.6. Too few have this ligand to give an error for those.", "pKa": {"ωB97M-V": 1.8, "PBE0-D3(BJ)": 4.5, "r²SCAN-D4": 2.9, "LC-ωPBE-D3(BJ)": 4.9}, "agreement": "The 4 methods agree in sign, and span 3.1, or 172% of ωB97M-V's value. They share the structures and the model of the water, whose errors aren't in that spread.", "in_another_continuum": {"ωB97M-V in C-PCM": 0.8}}], "free_energy's_parts_kJ_per_mol": {"ωB97M-V energy in a vacuum": 926.6, "ωB97M-V SMD solvation": 249.2, "the protons' cited hydration": -1112.5, "B3LYP-D4 nuclear motion, with spin and symmetry": -53.1, "total with no outer waters": 10.1, "ωB97M-V change to the model with outer waters": 17.0, "total with 12 outer waters": 27.1}, "species": [{"species": "[Ru(C₂H₄NO₂)₂(H₂O)₂]⁺", "spin": "doublet", "spins_tried": ["doublet"], "ωB97M-V_⟨S²⟩": 0.753, "coordination_number": 6, "shape": "octahedral", "opposite_each_other": ["H₂O and carboxyl O of C₂H₄NO₂", "H₂O and carboxyl O of C₂H₄NO₂", "amine N of C₂H₄NO₂ and amine N of C₂H₄NO₂"], "bonds_to_the_centre": [{"donor": "carboxyl O of C₂H₄NO₂", "B3LYP-D4_lengths_Å": [1.982, 1.983], "ωB97M-V_bond_orders": [0.52, 0.52]}, {"donor": "amine N of C₂H₄NO₂", "B3LYP-D4_lengths_Å": [2.111, 2.112], "ωB97M-V_bond_orders": [0.39, 0.39]}, {"donor": "H₂O", "B3LYP-D4_lengths_Å": [2.098, 2.098], "ωB97M-V_bond_orders": [0.31, 0.31]}], "ωB97M-V_charges_e": {"Ru": 1.28, "C₂H₄NO₂, on average": -0.35, "H₂O, on average": 0.21}, "ωB97M-V_spin_on_the_centre": 0.91, "most_positive_proton": {"on": "O", "ωB97M-V_charge_e": 0.449, "B3LYP-D4_bond_length_Å": 0.972}, "ωB97M-V_levels_eV": {"highest filled": -9.604, "lowest empty": -0.905}, "ωB97M-V_dipole_D": 24.28, "ωB97M-V_SMD_solvation_energy_kJ_per_mol": -483.5, "B3LYP-D4_zero_point_energy_kJ_per_mol": 510.6, "symmetry_number": 1.0, "searched": {"relaxations by the learned potential": 1056, "constitutions ranked by DFT": 96, "forms that DFT began to relax": 23}, "B3LYP-D4_harmonic_wavenumbers_cm⁻¹": "50 78 84 93 143 145 169 174 178 183 199 215 234 285 333 379 385 398 399 459 464 479 493 531 535 593 597 679 700 751 766 782 797 917 923 947 950 1057 1059 1132 1139 1171 1173 1301 1314 1319 1323 1367 1370 1415 1418 1592 1594 1619 1623 1684 1694 3081 3082 3144 3145 3471 3472 3534 3534 3722 3725 3798 3798", "B3LYP-D4_atoms_Å": "Ru 0.000 0.000 0.000; N -1.899 -0.919 0.101; C -1.820 -2.032 1.076; C -0.639 -1.876 2.025; O 0.293 -1.024 1.673; O -0.553 -2.550 3.047; H -2.245 -1.265 -0.797; H -2.580 -0.224 0.419; H -1.661 -2.976 0.533; H -2.745 -2.132 1.659; N 1.859 0.979 0.199; C 1.603 2.372 0.636; C 0.222 2.528 1.259; O -0.075 3.532 1.900; O -0.638 1.564 1.037; H 2.412 0.487 0.907; H 2.426 0.978 -0.653; H 1.627 3.035 -0.242; H 2.364 2.726 1.344; O -0.334 1.051 -1.785; O 0.703 -1.632 -1.115; H 0.431 1.339 -2.312; H -0.972 0.664 -2.408; H 1.494 -1.485 -1.660; H 0.075 -2.135 -1.662", "its_clusters_with_outer_waters": [{"hydrogen_bonds_given_to_the_outer_waters": 6, "hydrogen_bonds_taken_from_them": 4, "ωB97M-V_charge_on_them_e": 0.28, "B3LYP-D4_bonds_to_the_centre_Å": {"carboxyl O of C₂H₄NO₂": [2.01, 2.016], "amine N of C₂H₄NO₂": [2.12, 2.12], "H₂O": [2.056, 2.07]}, "ωB97M-V_chemical_potential_less_that_with_no_outer_waters_kJ_per_mol": -41.1}], "the_first_cluster's_B3LYP-D4_atoms_Å": "Ru 0.000 0.000 0.000; N -1.947 -0.810 -0.218; C -2.409 -1.206 1.129; C -1.243 -1.557 2.042; O -0.075 -1.073 1.698; O -1.403 -2.222 3.063; H -1.920 -1.635 -0.822; H -2.629 -0.173 -0.650; H -3.114 -2.048 1.095; H -2.924 -0.352 1.594; N 1.874 0.854 0.503; C 1.658 1.731 1.671; C 0.241 2.280 1.698; O -0.056 3.274 2.364; O -0.650 1.617 1.013; H 2.609 0.163 0.713; H 2.232 1.411 -0.277; H 2.375 2.563 1.706; H 1.784 1.141 2.591; O 0.043 1.103 -1.734; O 0.696 -1.633 -1.064; H 0.933 1.125 -2.193; H -0.657 0.863 -2.412; H 1.655 -1.558 -1.347; H 0.149 -1.842 -1.887; O 0.780 -4.139 0.246; H 0.703 -3.291 -0.243; H 1.260 -4.730 -0.354; O -3.797 1.072 -1.610; H -3.559 1.817 -0.998; H -4.763 1.042 -1.647; O 3.910 -1.247 0.895; H 4.804 -1.248 1.305; H 3.334 -1.848 1.434; O 2.094 -2.735 2.272; H 1.378 -2.063 2.255; H 1.765 -3.392 1.618; O -2.937 2.915 0.169; H -2.120 2.484 0.515; H -2.633 3.748 -0.221; O -0.862 -2.107 -3.113; H -1.268 -1.227 -3.317; H -0.428 -2.393 -3.930; O 2.490 1.082 -2.746; H 2.580 1.083 -3.711; H 2.855 0.216 -2.445; O 3.245 -1.336 -1.667; H 3.627 -1.351 -0.743; H 3.682 -2.045 -2.162; O -1.990 1.755 -5.779; H -1.345 2.479 -5.833; H -1.791 1.196 -6.548; O 6.428 -1.224 2.055; H 6.812 -0.333 2.093; H 7.081 -1.748 1.565; O -1.870 0.405 -3.394; H -2.668 0.659 -2.868; H -1.918 0.889 -4.253; O 1.836 4.640 3.885; H 2.029 5.454 3.398; H 1.186 4.162 3.322"}, {"species": "[Ru(C₂H₄NO₂)₂(OH)(H₂O)]", "spin": "doublet", "spins_tried": ["doublet"], "ωB97M-V_⟨S²⟩": 0.753, "coordination_number": 6, "shape": "octahedral", "opposite_each_other": ["H₂O and carboxyl O of C₂H₄NO₂", "OH and carboxyl O of C₂H₄NO₂", "amine N of C₂H₄NO₂ and amine N of C₂H₄NO₂"], "bonds_to_the_centre": [{"donor": "carboxyl O of C₂H₄NO₂", "B3LYP-D4_lengths_Å": [2.01, 2.067], "ωB97M-V_bond_orders": [0.47, 0.36]}, {"donor": "amine N of C₂H₄NO₂", "B3LYP-D4_lengths_Å": [2.113, 2.118], "ωB97M-V_bond_orders": [0.38, 0.38]}, {"donor": "OH", "B3LYP-D4_lengths_Å": [1.969], "ωB97M-V_bond_orders": [0.64]}, {"donor": "H₂O", "B3LYP-D4_lengths_Å": [2.124], "ωB97M-V_bond_orders": [0.29]}], "ωB97M-V_charges_e": {"Ru": 1.24, "C₂H₄NO₂, on average": -0.44, "H₂O": 0.19, "OH": -0.55}, "ωB97M-V_spin_on_the_centre": 0.88, "most_positive_proton": {"on": "O", "ωB97M-V_charge_e": 0.443, "B3LYP-D4_bond_length_Å": 0.972}, "ωB97M-V_levels_eV": {"highest filled": -8.717, "lowest empty": -0.146}, "ωB97M-V_dipole_D": 17.08, "ωB97M-V_SMD_solvation_energy_kJ_per_mol": -234.3, "B3LYP-D4_zero_point_energy_kJ_per_mol": 476.8, "symmetry_number": 0.5, "searched": {"relaxations by the learned potential": 264, "constitutions ranked by DFT": 30, "forms that DFT began to relax": 8}, "B3LYP-D4_harmonic_wavenumbers_cm⁻¹": "47 77 86 95 128 145 156 176 192 195 200 232 266 295 322 371 376 389 456 482 514 521 529 544 589 594 666 691 742 760 774 892 916 922 945 952 1058 1061 1123 1130 1167 1171 1317 1318 1332 1342 1373 1380 1416 1422 1591 1593 1621 1646 1664 3076 3080 3137 3140 3469 3476 3531 3539 3730 3774 3802", "B3LYP-D4_atoms_Å": "Ru 0.000 0.000 0.000; N -1.345 -0.856 -1.388; C -2.677 -0.939 -0.747; C -2.587 -0.901 0.774; O -1.470 -0.473 1.287; O -3.553 -1.227 1.467; H -1.026 -1.792 -1.650; H -1.411 -0.323 -2.258; H -3.227 -1.838 -1.057; H -3.274 -0.063 -1.045; N 1.269 0.660 1.562; C 2.331 -0.351 1.766; C 1.913 -1.738 1.279; O 0.908 -1.798 0.464; O 2.556 -2.732 1.636; H 1.689 1.579 1.400; H 0.712 0.755 2.416; H 3.214 -0.065 1.174; H 2.642 -0.412 2.819; O 1.584 0.346 -1.373; O -0.827 1.725 -0.466; H 2.211 1.055 -1.151; H 1.300 0.520 -2.285; H -0.388 2.454 -0.003", "its_clusters_with_outer_waters": [{"hydrogen_bonds_given_to_the_outer_waters": 6, "hydrogen_bonds_taken_from_them": 4, "ωB97M-V_charge_on_them_e": 0.0, "B3LYP-D4_bonds_to_the_centre_Å": {"carboxyl O of C₂H₄NO₂": [2.024, 2.059], "amine N of C₂H₄NO₂": [2.116, 2.119], "OH": [1.983], "H₂O": [2.077]}, "ωB97M-V_chemical_potential_less_that_with_no_outer_waters_kJ_per_mol": -31.2}], "the_first_cluster's_B3LYP-D4_atoms_Å": "Ru 0.000 0.000 0.000; N -1.548 0.346 -1.400; C -2.711 -0.454 -0.967; C -2.735 -0.630 0.545; O -1.587 -0.505 1.151; O -3.773 -0.917 1.143; H -1.313 0.120 -2.373; H -1.820 1.336 -1.398; H -2.632 -1.465 -1.398; H -3.664 -0.019 -1.302; N 1.383 -0.522 1.519; C 1.483 -1.996 1.588; C 1.004 -2.685 0.314; O 0.252 -1.985 -0.485; O 1.294 -3.864 0.097; H 2.302 -0.109 1.342; H 1.065 -0.156 2.422; H 2.508 -2.325 1.809; H 0.835 -2.363 2.398; O 1.623 0.414 -1.228; O -0.175 1.908 0.510; H 2.380 0.867 -0.752; H 1.419 0.970 -2.027; H 0.448 2.113 1.239; O 0.338 -2.438 -3.189; H 0.308 -2.330 -2.208; H 1.259 -2.665 -3.386; O 1.508 2.689 2.658; H 1.818 3.412 2.074; H 0.714 3.011 3.130; O 1.000 2.042 -3.266; H 0.717 2.773 -2.655; H 1.756 2.386 -3.764; O -2.305 3.193 1.323; H -2.074 4.125 1.194; H -1.505 2.680 0.987; O 4.141 6.335 0.184; H 3.692 7.186 0.307; H 4.539 6.397 -0.700; O 2.478 4.146 0.486; H 3.040 4.942 0.344; H 1.759 4.184 -0.182; O 0.340 3.740 -1.284; H -0.410 4.352 -1.336; H 0.075 3.032 -0.615; O 3.512 1.633 0.163; H 3.213 2.573 0.273; H 4.376 1.684 -0.271; O -3.333 2.856 -1.289; H -3.071 3.000 -0.353; H -3.066 3.668 -1.744; O -1.053 2.903 3.806; H -1.471 3.372 4.544; H -1.630 3.060 3.023; O -0.586 -0.064 -4.283; H 0.001 0.666 -3.999; H -0.175 -0.887 -3.929; O -0.781 0.076 3.770; H -1.189 -0.156 2.910; H -0.884 1.049 3.835"}], "run_times": ["a search by a learned potential (OrbMol-v2, with a cheap continuum), with single points by B3LYP-D4 in C-PCM water in PySCF, 2 runs (31 atoms): 661 to 921 s each on 16 vCPUs (AMD EPYC).", "relaxation of the likeliest forms by B3LYP-D4 in C-PCM water, in PySCF, 5 runs (27 to 31 atoms): 296 to 2,894 s each on 16 vCPUs (AMD EPYC, Intel Xeon).", "a search by a learned potential (OrbMol-v2, with a cheap continuum), with single points and forces by B3LYP-D4 in C-PCM water in PySCF, 3 runs (30 to 31 atoms): 1,416 to 1,544 s each on 16 vCPUs (AMD EPYC).", "a search by a learned potential (OrbMol-v2, with a cheap continuum), with single points by B3LYP-D4 in C-PCM water in PySCF (3 atoms): 18 s on 8 vCPUs (AMD EPYC).", "relaxation of the likeliest forms by B3LYP-D4 in C-PCM water, in PySCF (3 atoms): 17 s on 4 vCPUs (AMD EPYC).", "vibrations by B3LYP-D4 in C-PCM water, in PySCF (3 atoms): 5 s on 4 vCPUs (AMD EPYC).", "def2-TZVPD single points in PySCF, in four functionals in SMD water, and in ωB97M-V also in C-PCM and a vacuum, 8 runs (3 to 25 atoms): 11 to 2,075 s each on 4 vCPUs (AMD EPYC).", "def2-TZVPD single points in PySCF, in four functionals in SMD water, and in ωB97M-V also in C-PCM and a vacuum, 7 runs (27 to 31 atoms): 958 to 3,068 s each on 8 vCPUs (AMD EPYC, Intel Xeon).", "vibrations by B3LYP-D4 in C-PCM water, in PySCF, 2 runs (24 to 25 atoms): 937 to 1,027 s each on 16 vCPUs (AMD EPYC).", "a search of outer waters by a learned potential (OrbMol-v2, with a cheap continuum), 2 runs (60 to 61 atoms): 1,237 to 1,397 s each on 32 vCPUs (AMD EPYC).", "relaxation with outer waters by B3LYP-D4 in C-PCM water, in PySCF, 2 runs (60 to 61 atoms): 1,666 to 1,904 s each on 32 vCPUs (AMD EPYC, Intel Xeon).", "vibrations with outer waters by B3LYP-D4 in C-PCM water, in PySCF, 10 runs (60 to 61 atoms): 1,426 to 5,527 s each on 32 vCPUs (AMD EPYC, Intel Xeon).", "def2-TZVPD single points in PySCF, in three functionals in SMD water, 2 runs (60 to 61 atoms): 1,464 to 2,009 s each on 32 vCPUs (AMD EPYC, Intel Xeon)."]}